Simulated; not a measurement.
{"formula": "BaZrSe3", "space_group": "P6_3/mmc", "property": "thermal expansion", "method": {"name": "harmonic phonons by finite displacements in r²SCAN+rVV10", "program": "Our DFT code for the forces and phonopy 4.13 for the interpolation, with our own scripts for the force constants and sums", "known_error": "In our tests of r²SCAN, 11 of 136 crystals with a measured structure had an imaginary mode, and in 7 crystals whose lowest mode was at 20i to 73i cm⁻¹, VASP's lay within 9 cm⁻¹ of it."}, "notes": ["The electrons are smeared by 0.15 eV, which weakens any anomaly that comes from the Fermi surface.", "In a metal an imaginary mode can depend on the functional: in our test on a compound without moments, one of about 70i cm⁻¹ in r²SCAN was a real 75 in PBEsol.", "The k-points can move a metal's low modes far: in our tests a denser mesh raised one by half in one metal, and made a large imaginary one real in another.", "The remaining notes are on the crystal's structure and ground state.", "A real form can lie above another if it is made at high pressure or temperature. DFT can also misrank two forms, as r²SCAN puts rutile above anatase, and hcp Co above bcc."], "caution": "Some of these results are doubtful; see the notes after them.", "values": {"mean_linear_expansion_at_300_K_1e-6_per_K": null}, "structure": {"cell": {"a": 7.161, "c": 6.389}, "sites": [["Ba", "2c", "1/3", "2/3", 0.25], ["Zr", "2a", 0, 0, 0], ["Se", "6h", 0.8268, 0.6536, 0.25]], "relaxed_in": "r²SCAN+rVV10", "starting_structure": "a calculated one from the Materials Project"}, "ground_state": {"method": "r²SCAN+rVV10", "program": "our DFT code", "energy_above_hull_meV_per_atom": 76, "magnetic_order": "none"}, "notes_on_the_results": {"notes": ["No expansion was calculated, since the quasi-harmonic approximation needs every phonon to be real.", "The imaginary modes weren't calculated again with more k-points, although too few can make one where the bands are steep.", "There are imaginary modes at 3 of the 4 wavevectors that were calculated. The lowest calculated mode is 41i cm⁻¹ at Γ. It has 79% of its kinetic energy on Zr and 21% on Se. Zr moves furthest. So the crystal, as calculated, would distort at 0 K, unless zero-point motion prevents it. Heat can make such a structure stable, which harmonic phonons can't show.", "The remaining notes are on the crystal's structure and ground state.", "The crystal lies 76 meV per atom above another structure of this formula, one from the Materials Project in space group Pnma.", "The ground state's bands, in r²SCAN+rVV10, touch or overlap only slightly, and that functional can close a real gap."]}, "run_times": {"this_property": ["Our DFT code, r²SCAN+rVV10 single point (10 atoms, 288 k-points): 40 s on 4 vCPUs (Intel Xeon).", "Our DFT code, r²SCAN+rVV10 single point, 19 runs: from 31 s (10 atoms, 288 k-points) to 2.5 min (20 atoms, 144 k-points) on 16 vCPUs (Intel Xeon), summing to 24 min.", "phonopy, phonon spectrum and thermal properties from given force constants (10 atoms): 2 s on 4 vCPUs (AMD EPYC).", "phonopy, phonon density of states from given force constants (10 atoms): 1 s on 4 vCPUs (AMD EPYC).", "Together these used 6.5 vCPU-hours."]}}